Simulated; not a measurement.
{"formula": "YSc", "space_group": "Pmma", "property": "relaxed structure and formation energy", "method": {"name": "r²SCAN", "program": "dft", "known_error": "On alloys and other crystals with few anions or none in our tests, it missed measured formation enthalpies by 0.05 eV per atom and volumes by 1.5% on average. Its competing phases and elements may have used any of our builds. Put on one zero, their energies agreed within 0.13 meV per atom in nine of ten, but about one magnetic run in fifty ended in another state."}, "notes": ["A learned potential took the relaxation's first steps, and DFT finished it. No distortion of lower symmetry was looked for, except any that an order of spins or orbitals brings, so the crystal may be unstable against one.", "The hull is built from a list of measured and predicted phases of these elements, in the same method. Most of those were relaxed by a learned potential and then loosely by DFT, which in a few left the potential's cell as it was.", "In our tests the cohesive energies of 22 transition metals missed by 0.4 eV per atom on average, and a compound carries its elements' errors in proportion.", "The states at the Fermi level are averaged over about 0.1 eV.", "The formation energy is relative to hcp Y (ferromagnetic in r²SCAN, unlike the real metal; the moments lower that metal by about 40 meV per Y atom) and hcp Sc (ferromagnetic in r²SCAN, unlike the real metal; the moments lower that metal by about 40 meV per Sc atom).", "r²SCAN can give a metal moments that are too large, or that the real one lacks, and can choose the wrong order."], "structure": {"cell": {"a": 5.593, "b": 3.48, "c": 6.005}, "sites": [["Y", "2e", 0.25, 0, 0.1746], ["Sc", "2f", 0.25, 0.5, 0.6598]], "relaxed_in": "r²SCAN", "before_relaxation": {"source": "a calculated one from the Alexandria database", "space_group": "Pmma", "cell": {"a": 5.408, "b": 3.492, "c": 6.027}, "sites": [["Y", "2e", 0.25, 0, 0.1748], ["Sc", "2f", 0.25, 0.5, 0.6611]]}}, "values": {"formation_energy_eV_per_atom": 0.03, "energy_above_hull_meV_per_atom": 30, "cohesive_energy_eV_per_atom": 4.04, "band_gap_eV": 0.0, "states_at_fermi_level_per_eV_per_atom": 0.84, "unenhanced_sommerfeld_coefficient_mJ_per_K2_per_mol_of_atoms": 1.99, "density_g_per_cm3": 3.8, "volume_Å3_per_atom": 29.22, "magnetic_order": "ferromagnetic", "kind_of_order_is_decided_in_this_method": true, "net_moment_μB_per_formula_unit": 1.38, "dimensions_of_bonding": 3, "is_polar": false, "nearest_neighbours_Å": {"Sc–Sc": 3.39, "Y–Sc": 3.39}, "neighbours": {"Y": "8 Sc (2 at 3.39, 4 at 3.44 and 2 at 3.55 Å) and 4 Y (2 at 3.48 and 2 at 3.50 Å) [anticuboctahedron]", "Sc": "4 Sc (2 at 3.39 and 2 at 3.48 Å) and 8 Y (2 at 3.39, 4 at 3.44 and 2 at 3.55 Å) [anticuboctahedron]"}, "lowest_mixture_of_other_formulas": [{"formula": "Sc", "share_of_atoms": 0.5}, {"formula": "Y", "share_of_atoms": 0.5}], "energy_above_that_mixture_meV_per_atom": 30}, "notes_on_the_results": {"notes": ["An estimate puts this formula's other structure higher. It rests on a stored DFT result in the DFT code's r²SCAN+rVV10, shifted by a fit to the scale of the DFT code's r²SCAN. Only the shift depends on a structure that a learned potential relaxed. The nearest is in space group P-6m2, and is estimated to lie about 30 meV per atom higher.", "The relaxed crystal is itself among the listed phases, one from Alexandria."]}, "run_times": {"relaxation_and_ground_state": ["The learned potential PET-MAD, first guess at the structure, which DFT may not use (4 atoms): 13 s on 4 vCPUs (AMD EPYC).", "r²SCAN single point, 15 runs: from 7 s (4 atoms, 90 k-points, spin-polarised) to 35 s (8 atoms, 192 k-points, spin-polarised, light settings) on 4 vCPUs (AMD EPYC), summing to 5.2 min.", "r²SCAN single point, 11 runs (8 atoms, spin-polarised): from 10 s (210 k-points, light settings) to 62 s (896 k-points) on 16 vCPUs (AMD EPYC), summing to 3.1 min.", "r²SCAN relaxation, 3 runs (spin-polarised): from 13 s (4 atoms, 320 k-points, 5 steps) to 41 s (4 atoms, 1,792 k-points, 4 steps) on 16 vCPUs (AMD EPYC), summing to 89 s.", "r²SCAN single point, 2 runs (4 atoms, 400 k-points, spin-polarised, light settings): 63 s to 3.0 min each on 4 vCPUs (AMD EPYC).", "r²SCAN single point with band energies (4 atoms, 1,792 k-points, bands at 330 k-points, spin-polarised): 24 s on 16 vCPUs (AMD EPYC).", "Together these used 2.0 vCPU-hours."]}}